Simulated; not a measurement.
{"formula": "CaTa2O3(PO4)2", "space_group": "C2/c", "property": "relaxed structure and formation energy", "method": {"name": "r²SCAN", "program": "dft", "known_error": "On oxides and halides in our tests, it missed measured formation enthalpies by 0.07 eV per atom and volumes by 1% on average. Its competing phases and elements may have used any of our builds. Put on one zero, their energies agreed within 0.13 meV per atom in nine of ten, but about one magnetic run in fifty ended in another state."}, "notes": ["A learned potential took the relaxation's first steps, and DFT finished it. No distortion of lower symmetry was looked for, except any that an order of spins or orbitals brings, so the crystal may be unstable against one.", "The values with spin–orbit coupling rest on a further run, with no atom moved. All the others leave it out.", "The hull is built from a list of measured and predicted phases of these elements, in the same method. Most of those were relaxed by a learned potential and then loosely by DFT, which in a few left the potential's cell as it was.", "In our tests the cohesive energies of 22 transition metals missed by 0.4 eV per atom on average, and a compound carries its elements' errors in proportion.", "A label such as O1 counts that element's sites, in the structure's order.", "The formation energy is relative to fcc Ca, bcc Ta, black P (measured enthalpies usually start from red P or else from white P, which lies higher) and O₂ molecules.", "Our list of phases has no other structure of this formula, so none was compared.", "In a wide-gap oxide of Ti, V, Nb, Ta, Mo or W, the gap in r²SCAN is typically 0 to 15% below the measured edge of absorption, by our tests."], "structure": {"cell": {"a": 14.969, "b": 10.793, "c": 5.225, "beta": 93.75}, "sites": [["Ca", "4e", 0, 0.1057, 0.25], ["Ta", "8f", 0.1245, 0.3795, 0.2329], ["P", "8f", 0.1482, 0.1671, 0.7431], ["O", "4e", 0, 0.3319, 0.25], ["O", "8f", 0.0841, 0.0689, 0.6352], ["O", "8f", 0.1117, 0.4756, 0.9268], ["O", "8f", 0.1199, 0.2154, 0.0045], ["O", "8f", 0.1502, 0.2743, 0.5491], ["O", "8f", 0.244, 0.1149, 0.7868]], "relaxed_in": "r²SCAN", "before_relaxation": {"source": "a guess, made by putting other elements into another crystal's structure, and relaxing or resizing it with learned potentials", "space_group": "C2/c", "cell": {"a": 14.956, "b": 10.814, "c": 5.23, "beta": 93.62}, "sites": [["Ca", "4e", 0, 0.1062, 0.25], ["Ta", "8f", 0.1248, 0.3801, 0.2338], ["P", "8f", 0.1473, 0.167, 0.7423], ["O", "4e", 0, 0.3342, 0.25], ["O", "8f", 0.0842, 0.0678, 0.635], ["O", "8f", 0.1131, 0.4748, 0.9244], ["O", "8f", 0.118, 0.2164, 0.0015], ["O", "8f", 0.149, 0.2733, 0.546], ["O", "8f", 0.2436, 0.1172, 0.7872]]}}, "values": {"formation_energy_eV_per_atom": -2.955, "energy_above_hull_meV_per_atom": 0, "cohesive_energy_eV_per_atom": 6.46, "band_gap_eV": 3.92, "gap_is_direct": false, "least_direct_gap_eV": 3.94, "density_g_per_cm3": 5.05, "volume_Å3_per_atom": 13.16, "magnetic_order": "none", "formation_energy_with_spin_orbit_eV_per_atom": -2.953, "band_gap_with_spin_orbit_eV": 3.84, "least_direct_gap_with_spin_orbit_eV": 3.84, "dimensions_of_bonding": 3, "is_polar": false, "nearest_neighbours_Å": {"P–O": 1.51, "Ta–O": 1.88, "Ca–O": 2.34}, "neighbours": {"Ca": "7 O at 2.34 to 2.56 Å [distorted CaO₇ pentagonal bipyramid; 2 more O at 3.22 Å]", "Ta": "6 O at 1.88 to 2.13 Å [TaO₆ octahedron, uneven bonds, angles 79 to 98°]", "P": "4 O (1 at 1.51, 2 at 1.54 and 1 at 1.55 Å)", "O1": "2 Ta at 1.94 Å (149° apart) and 1 Ca at 2.44 Å", "O2": "1 P at 1.51 Å and 2 Ca at 2.34 and 2.37 Å", "O3": "2 Ta at 1.88 and 1.91 Å (154° apart)", "O4": "1 P at 1.55 Å, 1 Ta at 2.13 Å (P–O–Ta 141°) and 1 Ca at 2.56 Å", "O5 and O6": "1 P at 1.54 Å and 1 Ta at 1.98 to 2.02 Å (P–O–Ta 154 to 162°)"}, "shortest_distances_of_other_pairs_Å": {"Ca–Ca": 3.47, "Ca–Ta": 3.5, "Ta–Ta": 3.69}, "lowest_mixture_of_other_formulas": [{"formula": "TaO(PO4)", "space_group": "Pnma", "share_of_atoms": 0.583, "formation_energy_eV_per_atom": -2.812, "structure_is_from": "the Materials Project"}, {"formula": "Ca2P2O7", "space_group": "P4_1", "share_of_atoms": 0.229, "formation_energy_eV_per_atom": -3.003}, {"formula": "CaTa2O6", "space_group": "Pnma", "share_of_atoms": 0.188, "formation_energy_eV_per_atom": -3.29, "structure_is_from": "the Materials Project"}], "energy_above_that_mixture_meV_per_atom": -10}, "notes_on_the_results": {"notes": ["Through its 7 O, Ca shares edges with 2 Ca and 2 Ta, and corners with 6 P. Through its 6 O, Ta shares an edge with 1 Ca, and corners with 3 Ta (Ta–O–Ta 149 to 154°) and 3 P. Through its 4 O, P shares corners with 3 Ca and 3 Ta.", "The relaxed crystal is itself among the listed phases, one built by analogy with a form of CaNb₂P₂O₁₁.", "No moments survive from a start with parallel spins.", "The band gap is indirect, from Γ to the zone-boundary point k = (1, 0, 0). The least direct gap lies at Γ. Here k is in the reciprocal axes of the conventional cell."]}, "run_times": {"relaxation_and_ground_state": ["The learned potential PET-MAD, first guess at the structure, which DFT may not use (32 atoms): 17 s on 4 vCPUs (AMD EPYC).", "r²SCAN single point, 2 runs (32 atoms): 13 s (96 k-points) and 25 s (30 k-points, spin-polarised) on 16 vCPUs.", "r²SCAN single point (32 atoms, 16 k-points): 20 s on 4 vCPUs (AMD EPYC).", "r²SCAN relaxation (32 atoms, 30 k-points, 7 steps): 15 s on 16 vCPUs (AMD EPYC).", "r²SCAN single point with band energies, 2 runs (32 atoms, 30 k-points): 10 s (bands at 19 k-points) and 16 s (bands at 67 k-points) on 16 vCPUs (AMD EPYC).", "r²SCAN+SOC single point with band energies (32 atoms, 16 k-points, bands at 10 k-points): 28 s on 16 vCPUs (AMD EPYC).", "Together these used 31 vCPU-minutes."]}}